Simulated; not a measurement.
{"formula": "Rb6TcP4", "space_group": "P6_3mc", "property": "altermagnetism and spin splitting", "method": {"name": "r²SCAN+rVV10", "program": "dft", "known_error": "Its classing of a given order agreed with a second analysis for all 137 antiferromagnets in our tests, and r²SCAN overstated the largest splitting by 40% in the one metal that we set against photoemission (Yang et al., arXiv:2405.12575)."}, "notes": ["In the calculated order, spins are opposed in all of the Tc–Tc pairs at 7.24 Å and in none at 8.17 Å. The real crystal's pattern can be another."], "caution": "The crystal's structure or ground state is in some doubt; see the notes after the results.", "values": {"is_altermagnet": true, "largest_spin_moment_within_a_sphere_μB": 0.25, "wave_type": "g", "mean_splitting_in_the_top_1_eV_of_filled_states_eV": 0.001, "mean_splitting_in_the_bottom_1_eV_of_empty_states_eV": 0.006, "largest_splitting_in_those_filled_states_eV": 0.015, "largest_spin_polarisation_of_a_current_percent": 0, "is_clearly_below_other_sorts_of_order": false, "best_other_order_less_best_altermagnet_meV_per_magnetic_atom": null}, "structure": {"cell": {"a": 10.355, "c": 8.169}, "sites": [["Rb", "6c", 0.1426, 0.8574, 0], ["Rb", "6c", 0.4671, 0.5329, 0.3124], ["Tc", "2b", "1/3", "2/3", 0.707], ["P", "2b", "1/3", "2/3", 0.9848], ["P", "6c", 0.2138, 0.7862, 0.6179]], "relaxed_in": "r²SCAN+rVV10", "starting_structure": "a guess, made by putting other elements into another crystal's structure, and relaxing or resizing it with learned potentials"}, "ground_state": {"method": "r²SCAN+rVV10", "program": "dft", "energy_above_hull_meV_per_atom": 0, "magnetic_order": "antiferromagnetic", "kind_of_order_is_decided_in_this_method": false}, "notes_on_the_results": {"notes": ["It is an altermagnet, of g-wave type. No translation or inversion takes one spin's atoms to the other's, but a sixfold screw rotation does. So the two spins' bands are split, with a sign that changes across four surfaces through Γ. Of the orders that were searched, the best that isn't an altermagnet came out no higher than it. That compares the best order of each sort on the structure and k-points of the search's rougher runs, and so leaves out what each gains by relaxing. An order that alternates from cell to cell is no altermagnet. For each of the 3 distinct ways to double the cell, the one that is most like this order was also run, with no atom moved from this order's own relaxed structure. The lowest of those, which alternates across the (100) planes, lies within 4 meV per Tc of it, which is too close to rank.", "The splittings leave out spin–orbit coupling, and are between each band and the same band of the other spin at its k-point. A mean splitting is over a mesh of 251 k-points that is skewed to keep off the planes where symmetry allows no splitting. The largest splitting found in the top 1 eV of the filled states is 0.015 eV, between −0.04 and −0.02 eV from the Fermi level, at a point near k = (0.22, 0.01, 0.21). Bands are paired in order of energy, which understates a splitting where they cross. By its symmetry, a current is unpolarised in every direction. Here k is in the reciprocal axes of the conventional cell.", "The remaining notes are on the crystal's structure and ground state.", "The magnetic order is undecided, since the lowest states are too close to rank with confidence. DFT often gives a metal weak moments that the real one lacks, so this one's may not be real.", "The ground state's Fermi level lies about 0.2 eV above a gap of about 0.5 eV, with 2 electrons between them for every 22 atoms."]}, "run_times": {"this_property": ["r²SCAN+rVV10 single point with band energies (22 atoms, 150 k-points, bands at 125 k-points, spin-polarised): 3.1 min on 16 vCPUs (Intel Xeon).", "r²SCAN+rVV10 single point, 4 runs (spin-polarised): from 50 s (22 atoms, 96 k-points) to 98 s (44 atoms, 48 k-points) on 16 vCPUs, summing to 4.8 min.", "Together these used 2.1 vCPU-hours."]}}